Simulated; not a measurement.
{"formula": "Ba4AgZn3", "space_group": "Pmm2", "property": "relaxed structure and formation energy", "method": {"name": "r²SCAN", "program": "dft", "known_error": "On alloys and other crystals with few anions or none in our tests, it missed measured formation enthalpies by 0.05 eV per atom and volumes by 1.5% on average. Its competing phases and elements may have used any of our builds. Put on one zero, their energies agreed within 0.13 meV per atom in nine of ten, but about one magnetic run in fifty ended in another state."}, "notes": ["The hull is built from a list of measured and predicted phases of these elements, in the same method. Most of those were relaxed by a learned potential and then loosely by DFT, which in a few left the potential's cell as it was.", "In our tests the cohesive energies of 22 transition metals missed by 0.4 eV per atom on average, and a compound carries its elements' errors in proportion.", "The states at the Fermi level are averaged over about 0.1 eV.", "A label such as Ba1 counts that element's sites, in the structure's order.", "The formation energy is relative to bcc Ba, fcc Ag and hcp Zn.", "Our list of phases has no other structure of this formula, so none was compared."], "structure": {"cell": {"a": 5.115, "b": 4.745, "c": 11.698}, "sites": [["Ba", "1a", 0, 0, 0], ["Ba", "1b", 0, 0.5, 0.287], ["Ba", "1c", 0.5, 0, 0.4949], ["Ba", "1d", 0.5, 0.5, 0.7912], ["Ag", "1a", 0, 0, 0.6966], ["Zn", "1b", 0, 0.5, 0.5898], ["Zn", "1c", 0.5, 0, 0.1877], ["Zn", "1d", 0.5, 0.5, 0.0975]], "relaxed_in": "r²SCAN", "before_relaxation": {"source": "a calculated one from the Alexandria database", "space_group": "Pmm2", "cell": {"a": 4.844, "b": 4.896, "c": 12.288}, "sites": [["Ba", "1a", 0, 0, 0], ["Ba", "1b", 0, 0.5, 0.2838], ["Ba", "1c", 0.5, 0, 0.4985], ["Ba", "1d", 0.5, 0.5, 0.7851], ["Ag", "1a", 0, 0, 0.6985], ["Zn", "1b", 0, 0.5, 0.5837], ["Zn", "1c", 0.5, 0, 0.1963], ["Zn", "1d", 0.5, 0.5, 0.086]]}}, "values": {"formation_energy_eV_per_atom": -0.188, "energy_above_hull_meV_per_atom": 21, "cohesive_energy_eV_per_atom": 2.12, "band_gap_eV": 0.0, "states_at_fermi_level_per_eV_per_atom": 0.94, "unenhanced_sommerfeld_coefficient_mJ_per_K2_per_mol_of_atoms": 2.21, "density_g_per_cm3": 4.99, "volume_Å3_per_atom": 35.49, "magnetic_order": "none", "dimensions_of_bonding": 3, "is_polar": true, "nearest_neighbours_Å": {"Zn–Zn": 2.6, "Ag–Zn": 2.68, "Ba–Zn": 3.37, "Ba–Ag": 3.48}, "neighbours": {"Ba1": "6 Zn (2 at 3.37 and 4 at 3.67 Å), 1 Ag at 3.55 Å and 6 Ba (2 at 4.11 and 4 at 4.26 Å)", "Ba2": "7 Zn (2 at 3.38, 1 at 3.54 and 4 at 3.68 Å) and 6 Ba (2 at 4.11 and 4 at 4.25 Å)", "Ba3": "2 Ag at 3.48 Å, 5 Zn (1 at 3.59 and 4 at 3.66 Å) and 6 Ba (2 at 4.20 and 4 at 4.25 Å)", "Ba4": "3 Zn (2 at 3.48 and 1 at 3.58 Å), 4 Ag at 3.66 Å and 6 Ba (2 at 4.20 and 4 at 4.26 Å)", "Ag": "2 Zn at 2.68 Å (124° apart) and 7 Ba (2 at 3.48, 1 at 3.55 and 4 at 3.66 Å)", "Zn1": "2 Ag at 2.68 Å (124° apart) and 7 Ba (2 at 3.48, 1 at 3.54 and 4 at 3.66 Å)", "Zn2 and Zn3": "2 Zn at 2.60 Å (132° apart) and 7 Ba at 3.37 to 3.68 Å"}, "lowest_mixture_of_other_formulas": [{"formula": "Ba2Zn3", "space_group": "Immm", "share_of_atoms": 0.469, "formation_energy_eV_per_atom": -0.215, "structure_is_from": "Alexandria"}, {"formula": "Ba2Zn", "space_group": "I4/mmm", "share_of_atoms": 0.281, "formation_energy_eV_per_atom": -0.149, "structure_is_from": "the Materials Project"}, {"formula": "BaAg", "space_group": "Pnma", "share_of_atoms": 0.25, "formation_energy_eV_per_atom": -0.267, "structure_is_from": "the Materials Project"}], "energy_above_that_mixture_meV_per_atom": 21}, "notes_on_the_results": {"notes": ["DFT reaches this structure both by itself and after a learned potential has taken the relaxation's first steps. No distortion of lower symmetry was looked for, except any that an order of spins or orbitals brings, so the crystal may be unstable against one.", "No lower state came from starting with parallel or opposed spins. The first, coarse run had moments, which died in the relaxation."]}, "run_times": {"relaxation_and_ground_state": ["The learned potential PET-MAD, first guess at the structure, which DFT may not use (8 atoms): 14 s on 4 vCPUs (AMD EPYC).", "r²SCAN single point, 11 runs (8 atoms): from 12 s (120 k-points, light settings) to 65 s (32 k-points, spin-polarised) on 4 vCPUs (AMD EPYC), summing to 6.9 min.", "r²SCAN relaxation, 8 runs (8 atoms): from 17 s (144 k-points, 5 steps) to 3.3 min (128 k-points, spin-polarised, 12 steps) on 16 vCPUs (AMD EPYC), summing to 9.8 min.", "r²SCAN single point with band energies (8 atoms, 168 k-points, bands at 158 k-points): 16 s on 16 vCPUs (AMD EPYC).", "Together these used 3.2 vCPU-hours."]}}